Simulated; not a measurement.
{"film": "amorphous InGaZnO₄", "defect": "one H in an oxygen vacancy", "series": "Single H atoms in oxygen vacancies in amorphous InGaZnO₄, from site to site", "method": "Plane-wave PAW DFT in our DFT code, at the one k-point (¼, ¼, ¼) and at the film's own fixed lattice. r²SCAN found the structures, with the middle of a smooth cutoff at 330 eV in the searches and then at 540 eV. HSE06, DD-PBE0 and HISS are single points at those structures, at 510 eV. DD-PBE0 has 1/ε∞ = 0.276 of exact exchange, by the film's calculated ε∞, and HISS is a double range-separated hybrid. An even number of electrons was relaxed without spin, and then tested for a lower magnetic state in r²SCAN, but in the hybrids only at saddles with a narrow gap. \"HSE06, relaxed\" is no single point, but has each structure converged again in HSE06. At each charge DFT relaxed starting structures about the site, and for a full shell that stayed there a learned potential proposed more. The lowest form at the site was taken, which needn't be the lowest in the cell. Where hops were searched, it then settled, step by step, into any lower minimum that it reaches with its electrons kept, either over less than 0.2 eV or, if that minimum is no hop away, by a way no higher than its lowest hop. Values are for the settled form unless they say otherwise. Only forms with the H on metal were searched, and a hydroxyl beside trapped electrons may lie lower. Further electrons count as the defect's if a metal within 4.2 Å of the H has a good share of them, so their trap may be a new bond beside it. Some starts at −1 moved metals or an O by 1 to 3 Å to make room for one, and how fast such a form arises is unknown. The learned potential followed up only the first round of those starts, and only where that gave a new or lower form. A formation energy has the Fermi level at the conduction edge, counts O from ½O₂ and H from ½H₂ at rest, and has Kumagai and Oba's correction for a charge's images. A level (q/q′) is the Fermi level at which those charges tie. Levels are counted from the same method's conduction edge in the perfect cell, with its atoms at rest, so a negative one is in the gap and a positive one in the band. That edge is at Γ, from a 2×2×2 mesh. Electrons that spread over more than a quarter of the atoms are the band's, and give no value. Atoms' shares and charges, lengths and harmonic wavenumbers are r²SCAN's. A free energy adds the ideal gas and three modes for each atom that comes or goes, and no other change in the film's vibrations or edges. To see whether the glass itself had relaxed, each full shell's form was undone, with any missing O put back in the best of up to 25 holes. A form one hop away wasn't, and may include such a gain. It's the end of one of the lowest few hops, and others may end lower. In, Ga and Zn count as bonded to O within 2.65, 2.35 and 2.5 Å, and to H within 2.45, 2.2 and 2.25. A bond to O is broken or made if it passes that by 0.15 Å on both sides. Coordinates are in Å from the O, the vacant site, the H or the middle of two H.", "film's_making": "The film is modelled by 8 cubic, periodic and stoichiometric cells of 168 atoms, with no surface and no hydrogen of their own. A learned potential cooled each from a melt, at 10 K/ps from 1,900 to 700 K, at no pressure. r²SCAN relaxed the cells to zero pressure, though a cube keeps a shear stress of about 1 GPa, and aged them: it put a vacancy (neutral, and +2) or a proton at each O, or a hydride beside each metal atom, relaxed, undid that and relaxed again, and kept any form that was over 0.04 eV lower with no O–O or metal–metal bond. A wider search can still find lower ones. A sputtered or ALD film isn't made so, and its structure may differ.", "known_errors": "At 34 sites r²SCAN's search was repeated with twice the effort and another seed. Of their 60 forms, 49 kept their energy within 0.05 eV. Seven came out lower, by up to 0.4 eV (about 30% of r²SCAN's gap), and four higher, by up to 0.75. Forms in five compositions were relaxed again in cells eight times as large, in r²SCAN at the lower cutoff and with no new search. Some bare vacancies then gave their electrons to the band, and fell by 0.4 to 1.5 eV (30% of r²SCAN's gap or more), so the small cell can hold forms that a film wouldn't. They were all three neutral ones whose filled level lay within 0.3 eV of the conduction edge, three of 13 from there to 0.7, and seven of nine at +1 within 0.6, but none of 13 deeper forms. With electrons kept at the defect, 39 levels moved by 0.05 eV (root mean square; 4% of that gap), and 81 formation energies by 0.06, but 20 others, in which more than five atoms move over 0.5 Å, by 0.18 (15%). At the same structures, 16 r²SCAN levels differed in VASP by 0.04 eV, and 40 formation energies by 0.07 (root mean squares; 3 and 5% of the gap). From each method's conduction edge, 29 levels lay on average 0.57 eV higher in r²SCAN than in the RPA with G₀W₀'s edge, and 0.40 higher in HSE06 (19 and 14% of G₀W₀'s gap). DD-PBE0's and HISS's differed from the RPA's by 2 and 5% of it (root mean squares), though their gaps are 17% wider. Those tests were made before starts that rearrange the film were added at −1. With about twice the starts, that form's energy then stayed within 0.05 eV at 11 of 16 sites, fell at two, by up to 0.7 eV (about half of r²SCAN's gap), and rose at three, by up to 0.5. In cells eight times as large, 20 forms with two electrons trapped beside one H were relaxed again too. Five of the nine whose filled level lay over r²SCAN's conduction edge or within 0.3 eV of it gave them to the band, but none of 11 deeper ones. With their electrons kept, their levels moved by 0.05 eV (root mean square; 3% of r²SCAN's gap). ", "lab_check": "We found no measured thermodynamic level or formation energy of this defect in an amorphous film, so those and their trends with composition are unchecked. In crystalline ZnO, r²SCAN makes H on an O site a shallow donor, as is observed. Five of hydrogen's harmonic wavenumbers in crystalline ZnO and In₂O₃ were 5.3% from measured ones in r²SCAN (root mean square, with the stretches' anharmonicity taken out), which just misses our bar of 5%. This defect's two were 8% low and 5% high. HSE06's gap of amorphous InGaZnO₄ is 21% under measured ones, and DD-PBE0's and HISS's are 8 to 9% over.", "cell": {"atoms": "In24 Ga24 Zn24 O96", "side_Å": 12.93, "film's_density_g/cm³": 5.84}, "site": "cell 2, site 134 (In3Zn), an O that was chosen at random, apart from its cell's others", "that_O_in_the_perfect_film": {"its_metals_(and_how_many_O_each_has)": "Zn at 2.00 Å (4 O), In at 2.11 Å (6 O), In at 2.15 Å (5 O), In at 2.35 Å (5 O)", "Bader_charge_e": -1.28, "electron's_potential_energy_over_the_mean_at_O_eV": 0.31, "atoms_within_3.5_Å_xyz": "O 0.00 0.00 0.00; Zn 1.59 -0.58 -1.07; In -1.38 -1.36 -0.84; In -0.18 2.11 -0.35; In 0.46 0.11 2.30; O 0.99 1.96 1.51; O 0.66 -2.48 -0.75; O 0.80 1.61 -2.14; O -2.92 -0.45 0.33; O 1.70 -1.45 1.99; Ga 0.74 -2.75 1.07; O -2.05 1.87 -1.25; O -1.09 -2.51 1.42; O -1.52 0.45 2.73; O 3.18 0.24 -0.41; O -1.63 -0.64 -2.97"}, "cell's_gap_eV": {"r²SCAN": 1.43, "HSE06": 2.58, "DD-PBE0": 3.53, "HISS": 3.49, "HSE06, relaxed": 2.64}, "calculated_static_permittivity_in_the_correction": 13.1, "charges": [{"charge": "+1", "starting_structures": "27", "hydrogen_is": "H on metal", "hydrogen": [{"nearest_O_Å": 2.496, "its_metals": "Zn at 1.72 Å (4 O), In at 1.94 Å (5 O)", "Bader_charge_e": -0.45}], "from_the_chosen_site_Å": 0.68, "film's_change": {"furthest_move": "In by 0.59 Å", "move_over_0.5_Å": "1 In and 1 Zn", "bonds_made": "1 In–O, 1 Ga–O and 1 Zn–O"}, "atoms_within_3.5_Å_xyz": "H 0.00 0.00 0.00; Zn 1.53 -0.42 -0.66; In -1.36 -1.37 -0.25; O 0.64 -2.41 -0.08; O 0.92 1.63 -1.68; In 0.12 2.51 0.02; O -1.87 2.02 -0.60; O 0.90 1.85 1.97; O -2.69 -0.28 1.03; O -1.65 -0.60 -2.36; Zn -0.47 0.98 -2.80; O 3.11 0.26 0.20; Ga 0.72 -2.70 1.74; O -1.12 -2.44 1.99; In 0.70 0.22 3.32; O 1.68 -1.40 2.66; O 2.32 -1.56 -2.08", "H's_wavenumbers_cm⁻¹": [1280, 1124, 646], "formation_energy_eV": {"r²SCAN": 2.85, "HSE06": 2.96, "DD-PBE0": 3.41, "HISS": 3.68}, "of_which_the_images'_correction_in_r²SCAN_eV": 0.11, "to_add_for_a_free_energy_eV": {"note": "Those two gases can't be in equilibrium together. In H₂, water sets a far lower potential for O, which wasn't calculated."}}, {"charge": "0", "starting_structures": "12, of which 7 gave electrons to the conduction band", "hydrogen_is": "H on metal", "hydrogen": [{"nearest_O_Å": 2.584, "its_metals": "Zn at 1.67 Å (3 O), In at 2.10 Å (5 O), In at 2.43 Å (4 O)", "Bader_charge_e": -0.47}], "trapped_electrons": {"of_the_highest_filled_level": "In with 4 O has 24% (and gains 0.44 e), Zn with 3 O has 9% (and gains 0.11 e)", "closest_of_those_metals": "In–Zn at 3.36 Å, against 3.31 in the perfect film"}, "from_the_chosen_site_Å": 1.02, "film's_change": {"furthest_move": "O by 2.69 Å", "move_over_0.5_Å": "1 O, 2 Zn, 1 Ga and 1 In", "bonds_broken": "1 In–O and 1 Zn–O", "bonds_made": "2 In–O, 1 Ga–O and 2 Zn–O"}, "trapped_electrons'_Kohn–Sham_level_eV": {"r²SCAN": 0.04, "HSE06": -0.45, "DD-PBE0": -1.28, "HISS": -0.92, "HSE06, relaxed": -0.55}, "formation_energy_eV": {"r²SCAN": 4.83, "HSE06": 4.79, "DD-PBE0": 4.86, "HISS": 5.27, "HSE06, relaxed": 4.8}}, {"charge": "−1", "starting_structures": "127, of which 81 gave electrons to the conduction band, 5 trapped their charge elsewhere in the film and 3 went to another place or bonding", "hydrogen_is": "H on metal", "hydrogen": [{"nearest_O_Å": 2.484, "its_metals": "Zn at 1.73 Å (3 O), In at 1.91 Å (5 O)", "Bader_charge_e": -0.46}], "trapped_electrons": {"of_the_highest_filled_level": "In with 4 O has 22% (and gains 0.75 e), Zn with 3 O has 17% (and gains 0.35 e)", "closest_of_those_metals": "In–Zn at 2.75 Å, against 3.31 in the perfect film"}, "from_the_chosen_site_Å": 0.66, "film's_change": {"furthest_move": "O by 2.73 Å", "move_over_0.5_Å": "2 O, 2 Zn, 1 In and 1 Ga", "bonds_broken": "1 In–O, 1 Ga–O and 1 Zn–O", "bonds_made": "2 In–O, 2 Ga–O and 2 Zn–O"}, "atoms_within_3.5_Å_xyz": "H 0.00 0.00 0.00; Zn 1.57 -0.59 -0.43; In -1.42 -1.25 -0.24; O 0.66 -2.39 -0.05; In 0.21 2.56 -0.33; O 0.95 1.97 1.83; O -1.76 -0.66 -2.27; O -2.79 -0.18 1.04; O -2.04 2.26 -0.52; O 3.09 0.36 0.16; Ga 0.69 -2.64 1.77; O -1.14 -2.35 2.00; O 1.68 -1.31 2.59; In 0.80 0.39 3.24; Zn 0.33 1.65 -2.92; O 2.32 -1.46 -2.08", "H's_wavenumbers_cm⁻¹": [1251, 1150, 544], "trapped_electrons'_Kohn–Sham_level_eV": {"r²SCAN": -0.26, "HSE06": -0.86, "DD-PBE0": -1.7, "HISS": -1.35, "HSE06, relaxed": -0.94}, "formation_energy_eV": {"r²SCAN": 5.01, "HSE06": 4.67, "DD-PBE0": 4.33, "HISS": 4.82, "HSE06, relaxed": 4.65}, "of_which_the_images'_correction_in_r²SCAN_eV": 0.07, "to_add_for_a_free_energy_eV": {"note": "Those two gases can't be in equilibrium together. In H₂, water sets a far lower potential for O, which wasn't calculated."}}], "level_(+1/−1)_from_the_conduction_edge_eV": {"r²SCAN": 1.08, "HSE06": 0.85, "DD-PBE0": 0.46, "HISS": 0.57}, "stable_charge_at_the_conduction_edge,_before_any_hop": {"r²SCAN": "+1", "HSE06": "+1", "DD-PBE0": "+1", "HISS": "+1"}, "those_methods_agree_on_it": true, "formation_energy_of_this_site's_vacancy_with_no_H,_before_any_settling_elsewhere,_by_charge_eV": {"+2": {"r²SCAN": 2.38, "HSE06": 2.64, "DD-PBE0": 3.49, "HISS": 3.65, "HSE06, relaxed": 2.71}, "0": {"r²SCAN": 3.56, "HSE06": 3.27, "DD-PBE0": 3.34, "HISS": 3.71, "HSE06, relaxed": 3.26}}, "energy_of_filling_it_from_H₂,_for_each_H,_with_electrons_at_the_conduction_edge_eV": {"from charge 0 to +1": {"r²SCAN": -0.71, "HSE06": -0.31, "DD-PBE0": 0.07, "HISS": -0.03}, "from charge +2 to +1": {"r²SCAN": 0.47, "HSE06": 0.32, "DD-PBE0": -0.08, "HISS": 0.03}}, "notes": ["At charge +1, relaxing in HSE06 led to another structure, with a move of 0.6 Å, so that has no value.", "At charge 0, in r²SCAN, HSE06 and relaxed HSE06, the highest filled level lies over the conduction edge or within 0.6 eV of it, so in a larger cell the band may take its electrons.", "At charge −1, in r²SCAN, the highest filled level lies over the conduction edge or within 0.3 eV of it, so in a larger cell the band may take its electrons.", "At charge −1, a start in which the vacancy or its H went to another place or bonding lay 0.4 eV lower in the search."], "note_on_the_runs": "A run of rough relaxations has up to four, with the time of all and the steps of the longest.", "run_times": ["rough r²SCAN relaxations of a search, in our DFT code, 67 runs (168 atoms): 65 to 2,738 s each on 4 vCPUs (AMD EPYC, AMD EPYC 9755, Intel Xeon).", "relaxations with a learned potential, and not DFT, 2 runs (168 atoms): 6 to 13 s each on one shared H100.", "rough r²SCAN relaxations of a search, in our DFT code, 2 runs (168 atoms): 47 to 119 s each on 8 vCPUs (AMD EPYC).", "r²SCAN relaxation and single point, in our DFT code, 7 runs (168 atoms): 148 to 789 s each on 8 vCPUs (AMD EPYC, AMD EPYC 9755, Intel Xeon).", "single points in HSE06, DD-PBE0, HISS, with the search for lower states, in our DFT code, 4 runs (168 atoms): 44 to 141 s each on one H100.", "HSE06 relaxation and single point, in our DFT code, 4 runs (168 atoms): 24 to 62 s each on one H100.", "single points in HSE06, DD-PBE0, HISS, with the search for lower states, in our DFT code (168 atoms): 43 s on one H200.", "r²SCAN force constants by finite differences, in our DFT code, 3 runs (168 atoms): 190 to 310 s each on 8 vCPUs (AMD EPYC, AMD EPYC 9755).", "the molecule O₂ in each method, in our DFT code (2 atoms): 231 s on 8 vCPUs (AMD EPYC).", "the molecule H₂ in each method, in our DFT code (2 atoms): 114 s on 8 vCPUs (AMD EPYC).", "HSE06 relaxation and single point, in our DFT code (168 atoms): 28 s on one H200.", "single points in r²SCAN, HSE06, DD-PBE0, HISS, with the search for lower states, in our DFT code (168 atoms): 114 s on one H200.", "single points in HSE06, with the search for lower states, in our DFT code (168 atoms): 34 s on one H200."]}